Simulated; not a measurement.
{"series": "The resistance that Sc adds to conductors' grain boundaries", "what_changes": "the conductor and its boundary, and with them the coverage, which is the calculated one nearest 3 guests per nm²", "about": "These values are gathered from the members' own records, and the series may have further members that aren't given here. A pair of members is compared in the methods that have both. The methods disagree on it if two put it in opposite orders, each by more than any stated margin, and it's otherwise too close to tell if one is within that margin. Signs are counted likewise. A percentage is null where the mean size is within the margin. Agreement between methods doesn't show that they're right.", "quantities": [{"quantity": "the added specific resistance, in fΩ m²", "methods_and_checks": [{"for": ["Sc at the Σ11 (113)[1-10] symmetric tilt boundary of Cu (fcc), 3.14 per nm²", "Sc at the Σ17 (410)[001] symmetric tilt boundary of Cu (fcc), 3.79 per nm²", "Sc at the Σ3 (111)[1-10] symmetric tilt boundary of Cu (fcc), 3.01 per nm²", "Sc at the Σ5 (001) twist boundary of Cu (fcc), 3.13 per nm²", "Sc at the Σ5 (210)[001] symmetric tilt boundary of Cu (fcc), 7.0 per nm²", "Sc at the Σ5 (310)[001] symmetric tilt boundary of Cu (fcc), 2.47 per nm²", "Sc at the Σ9 (221)[1-10] symmetric tilt boundary of Cu (fcc), 2.61 per nm²", "Sc at the (10-11)[1-210] symmetric tilt boundary of Ru (hcp), 2.53 per nm²", "Sc at the (10-12)[1-210] symmetric tilt boundary of Ru (hcp), 2.92 per nm²", "Sc at the (11-21)[1-100] symmetric tilt boundary of Ru (hcp), 2.39 per nm²", "Sc at the Σ11 (113)[1-10] symmetric tilt boundary of Rh (fcc), 2.78 per nm²", "Sc at the Σ11 (332)[1-10] symmetric tilt boundary of Mo (bcc), 4.3 per nm²", "Sc at the Σ13 (431)[-111] symmetric tilt boundary of Mo (bcc), 3.95 per nm²", "Sc at the Σ13 (510)[001] symmetric tilt boundary of Mo (bcc), 3.95 per nm²", "Sc at the Σ17 (530)[001] symmetric tilt boundary of Mo (bcc), 3.46 per nm²", "Sc at the Σ19 (116)[1-10] symmetric tilt boundary of Mo (bcc), 1.63 per nm²", "Sc at the Σ3 (110) twist boundary of Mo (bcc), 2.37 per nm²", "Sc at the Σ3 (111)[1-10] symmetric tilt boundary of Mo (bcc), 2.91 per nm²", "Sc at the Σ3 (112)[1-10] symmetric tilt boundary of Mo (bcc), 2.74 per nm²", "Sc at the Σ5 (001) twist boundary of Mo (bcc), 2.01 per nm²", "Sc at the Σ5 (210)[001] symmetric tilt boundary of Mo (bcc), 1.13 per nm²", "Sc at the Σ5 (210)[001] symmetric tilt boundary of Rh (fcc), 3.1 per nm²", "Sc at the Σ5 (310)[001] symmetric tilt boundary of Mo (bcc), 3.19 per nm²", "Sc at the Σ7 (21-30)[0001] symmetric tilt boundary of Ru (hcp), 3.28 per nm²", "Sc at the Σ7 (321)[-111] symmetric tilt boundary of Mo (bcc), 2.69 per nm²", "Sc at the Σ9 (114)[1-10] symmetric tilt boundary of Mo (bcc), 2.37 per nm²", "Sc at the Σ9 (221)[1-10] symmetric tilt boundary of Mo (bcc), 3.36 per nm²", "Sc in place of Al at the Σ11 (113)[1-10] symmetric tilt boundary of Al3Sc (L12), 1.81 per nm²", "Sc in place of Al at the Σ3 (112)[1-10] symmetric tilt boundary of Al3Sc (L12), 1.22 per nm²", "Sc in place of Al at the Σ5 (210)[001] symmetric tilt boundary of Al3Sc (L12), 2.68 per nm²", "Sc in place of Al at the Σ5 (310)[001] symmetric tilt boundary of Al3Sc (L12), 1.89 per nm²"], "about": "Landauer transmission from plane-wave DFT, in r²SCAN, PBEsol and LAK (the meta-GGA of Lebeda, Aschebrock and Kümmel), across one flat, ordered boundary that r²SCAN relaxed from potentials' proposals. The resistance leaves out the perfect crystals' ballistic one. We found no usable measurement of what a known amount of an impurity adds to a boundary's resistance. On elemental metals' clean boundaries this method missed its lab check, as in earlier studies, since real polycrystals resisted up to several times as much. The guests are an ordered array, relaxed from the lowest site that a dilute search found."}, {"for": ["Sc at the Σ11 (113)[1-10] symmetric tilt boundary of Ir (fcc), 2.72 per nm²", "Sc at the Σ5 (210)[001] symmetric tilt boundary of Ir (fcc), 3.03 per nm²"], "about": "Landauer transmission from plane-wave DFT, in r²SCAN, PBEsol, LAK (the meta-GGA of Lebeda, Aschebrock and Kümmel) and PBEsol+SOC (with spin–orbit coupling), across one flat, ordered boundary that r²SCAN relaxed from potentials' proposals. The resistance leaves out the perfect crystals' ballistic one. We found no usable measurement of what a known amount of an impurity adds to a boundary's resistance. On elemental metals' clean boundaries this method missed its lab check, as in earlier studies, since real polycrystals resisted up to several times as much. The guests are an ordered array, relaxed from the lowest site that a dilute search found."}], "members": [{"member": "Sc at the Σ11 (113)[1-10] symmetric tilt boundary of Cu (fcc), 3.14 per nm²", "note": "The clean boundary has 0.065 fΩ m² in r²SCAN. In r²SCAN and PBEsol and LAK this cell or the clean one lacks the second, refined self-consistent run, so their difference is less sure.", "r²SCAN": 0.322, "PBEsol": 0.321, "LAK": 0.331}, {"member": "Sc at the Σ17 (410)[001] symmetric tilt boundary of Cu (fcc), 3.79 per nm²", "note": "The clean boundary has 0.129 fΩ m² in r²SCAN. In r²SCAN and PBEsol and LAK this cell or the clean one lacks the second, refined self-consistent run, so their difference is less sure.", "r²SCAN": 0.12, "PBEsol": 0.126, "LAK": 0.118}, {"member": "Sc at the Σ3 (111)[1-10] symmetric tilt boundary of Cu (fcc), 3.01 per nm²", "note": "The clean boundary has 0.0251 fΩ m² in r²SCAN. In r²SCAN the guest hardly binds to this boundary, if at all, so it wouldn't gather there. Its site lies 2.0 Å from the plane. In r²SCAN and PBEsol and LAK this cell or the clean one lacks the second, refined self-consistent run, so their difference is less sure.", "r²SCAN": 0.254, "PBEsol": 0.254, "LAK": 0.259}, {"member": "Sc at the Σ5 (001) twist boundary of Cu (fcc), 3.13 per nm²", "note": "The clean boundary has 0.158 fΩ m² in r²SCAN. In r²SCAN and PBEsol and LAK this cell or the clean one lacks the second, refined self-consistent run, so their difference is less sure.", "r²SCAN": 0.227, "PBEsol": 0.228, "LAK": 0.233}, {"member": "Sc at the Σ5 (210)[001] symmetric tilt boundary of Cu (fcc), 7.0 per nm²", "note": "The clean boundary has 0.141 fΩ m² in r²SCAN. From its start at the searched site the grains slid by 0.8 Å, and neighbours' distances changed by up to 0.4 Å. So the boundary has changed its form, and the added resistance includes that. In r²SCAN and PBEsol and LAK this cell or the clean one lacks the second, refined self-consistent run, so their difference is less sure.", "r²SCAN": 0.369, "PBEsol": 0.361, "LAK": 0.39}, {"member": "Sc at the Σ5 (310)[001] symmetric tilt boundary of Cu (fcc), 2.47 per nm²", "note": "The clean boundary has 0.153 fΩ m² in r²SCAN. In r²SCAN and PBEsol and LAK this cell or the clean one lacks the second, refined self-consistent run, so their difference is less sure.", "r²SCAN": 0.149, "PBEsol": 0.156, "LAK": 0.147}, {"member": "Sc at the Σ9 (221)[1-10] symmetric tilt boundary of Cu (fcc), 2.61 per nm²", "note": "The clean boundary has 0.25 fΩ m² in r²SCAN. From its start at the searched site the grains slid by 0.3 Å, and neighbours' distances changed by up to 0.7 Å. So the boundary has changed its form, and the added resistance includes that. In r²SCAN and PBEsol and LAK this cell or the clean one lacks the second, refined self-consistent run, so their difference is less sure.", "r²SCAN": 0.119, "PBEsol": 0.124, "LAK": 0.121}, {"member": "Sc at the (10-11)[1-210] symmetric tilt boundary of Ru (hcp), 2.53 per nm²", "note": "The clean boundary has 0.284 fΩ m² in r²SCAN. In r²SCAN and PBEsol and LAK this cell or the clean one lacks the second, refined self-consistent run, so their difference is less sure.", "r²SCAN": 0.212, "PBEsol": 0.212, "LAK": 0.213}, {"member": "Sc at the (10-12)[1-210] symmetric tilt boundary of Ru (hcp), 2.92 per nm²", "note": "The clean boundary has 0.544 fΩ m² in r²SCAN. In r²SCAN and PBEsol and LAK this cell or the clean one lacks the second, refined self-consistent run, so their difference is less sure. In the transmission's longer slab r²SCAN leaves a force of 0.12 eV/Å on a relaxed atom.", "r²SCAN": 0.043, "PBEsol": 0.048, "LAK": 0.038}, {"member": "Sc at the (11-21)[1-100] symmetric tilt boundary of Ru (hcp), 2.39 per nm²", "note": "The clean boundary has 0.396 fΩ m² in r²SCAN. In r²SCAN and PBEsol and LAK this cell or the clean one lacks the second, refined self-consistent run, so their difference is less sure.", "r²SCAN": 0.179, "PBEsol": 0.178, "LAK": 0.18}, {"member": "Sc at the Σ11 (113)[1-10] symmetric tilt boundary of Ir (fcc), 2.72 per nm²", "note": "The clean boundary has 0.284 fΩ m² in r²SCAN. In r²SCAN and PBEsol and LAK and PBEsol+SOC this cell or the clean one lacks the second, refined self-consistent run, so their difference is less sure.", "r²SCAN": 0.256, "PBEsol": 0.252, "LAK": 0.267, "PBEsol+SOC": 0.252}, {"member": "Sc at the Σ11 (113)[1-10] symmetric tilt boundary of Rh (fcc), 2.78 per nm²", "note": "The clean boundary has 0.194 fΩ m² in r²SCAN. In r²SCAN and PBEsol and LAK this cell or the clean one lacks the second, refined self-consistent run, so their difference is less sure.", "r²SCAN": 0.172, "PBEsol": 0.173, "LAK": 0.168}, {"member": "Sc at the Σ11 (332)[1-10] symmetric tilt boundary of Mo (bcc), 4.3 per nm²", "note": "The clean boundary has 0.914 fΩ m² in r²SCAN. In r²SCAN and PBEsol and LAK this cell or the clean one lacks the second, refined self-consistent run, so their difference is less sure. In the transmission's longer slab r²SCAN leaves a force of 0.14 eV/Å on a relaxed atom.", "r²SCAN": 0.005, "PBEsol": -0.008, "LAK": 0.023}, {"member": "Sc at the Σ13 (431)[-111] symmetric tilt boundary of Mo (bcc), 3.95 per nm²", "note": "The clean boundary has 0.811 fΩ m² in r²SCAN. In r²SCAN and PBEsol and LAK this cell or the clean one lacks the second, refined self-consistent run, so their difference is less sure. In the transmission's longer slab r²SCAN leaves a force of 0.12 eV/Å on a relaxed atom.", "r²SCAN": 0.098, "PBEsol": 0.085, "LAK": 0.118}, {"member": "Sc at the Σ13 (510)[001] symmetric tilt boundary of Mo (bcc), 3.95 per nm²", "note": "The clean boundary has 0.588 fΩ m² in r²SCAN. In r²SCAN and PBEsol and LAK this cell or the clean one lacks the second, refined self-consistent run, so their difference is less sure.", "r²SCAN": 0.326, "PBEsol": 0.312, "LAK": 0.35}, {"member": "Sc at the Σ17 (530)[001] symmetric tilt boundary of Mo (bcc), 3.46 per nm²", "note": "The clean boundary has 0.861 fΩ m² in r²SCAN. In r²SCAN and PBEsol and LAK this cell or the clean one lacks the second, refined self-consistent run, so their difference is less sure.", "r²SCAN": 0.058, "PBEsol": 0.068, "LAK": 0.042}, {"member": "Sc at the Σ19 (116)[1-10] symmetric tilt boundary of Mo (bcc), 1.63 per nm²", "note": "The clean boundary has 0.851 fΩ m² in r²SCAN. In r²SCAN and PBEsol and LAK this cell or the clean one lacks the second, refined self-consistent run, so their difference is less sure.", "r²SCAN": 0.052, "PBEsol": 0.041, "LAK": 0.058}, {"member": "Sc at the Σ3 (110) twist boundary of Mo (bcc), 2.37 per nm²", "note": "The clean boundary has 0.76 fΩ m² in r²SCAN. In r²SCAN the guest hardly binds to this boundary, if at all, so it wouldn't gather there. Its site lies 1.1 Å from the plane. From its start at the searched site the grains slid by 0.4 Å, and neighbours' distances changed by up to 0.3 Å. So the boundary has changed its form, and the added resistance includes that. In r²SCAN and PBEsol and LAK this cell or the clean one lacks the second, refined self-consistent run, so their difference is less sure.", "r²SCAN": 0.21, "PBEsol": 0.19, "LAK": 0.229}, {"member": "Sc at the Σ3 (111)[1-10] symmetric tilt boundary of Mo (bcc), 2.91 per nm²", "note": "The clean boundary has 0.787 fΩ m² in r²SCAN. In r²SCAN and PBEsol and LAK this cell or the clean one lacks the second, refined self-consistent run, so their difference is less sure.", "r²SCAN": 0.073, "PBEsol": 0.069, "LAK": 0.088}, {"member": "Sc at the Σ3 (112)[1-10] symmetric tilt boundary of Mo (bcc), 2.74 per nm²", "note": "The clean boundary has 0.66 fΩ m² in r²SCAN. In r²SCAN the guest hardly binds to this boundary, if at all, so it wouldn't gather there. Its site lies 0.0 Å from the plane. In r²SCAN and PBEsol and LAK this cell or the clean one lacks the second, refined self-consistent run, so their difference is less sure. In the transmission's longer slab r²SCAN leaves a force of 0.13 eV/Å on a relaxed atom.", "r²SCAN": 0.176, "PBEsol": 0.159, "LAK": 0.192}, {"member": "Sc at the Σ5 (001) twist boundary of Mo (bcc), 2.01 per nm²", "note": "The clean boundary has 1.12 fΩ m² in r²SCAN. In r²SCAN and PBEsol and LAK this cell or the clean one lacks the second, refined self-consistent run, so their difference is less sure. In the transmission's longer slab r²SCAN leaves a force of 0.12 eV/Å on a relaxed atom.", "r²SCAN": 0.14, "PBEsol": 0.13, "LAK": 0.15}, {"member": "Sc at the Σ5 (210)[001] symmetric tilt boundary of Ir (fcc), 3.03 per nm²", "note": "The clean boundary has 0.456 fΩ m² in r²SCAN. In r²SCAN and PBEsol and LAK and PBEsol+SOC this cell or the clean one lacks the second, refined self-consistent run, so their difference is less sure.", "r²SCAN": 0.175, "PBEsol": 0.164, "LAK": 0.179, "PBEsol+SOC": 0.174}, {"member": "Sc at the Σ5 (210)[001] symmetric tilt boundary of Mo (bcc), 1.13 per nm²", "note": "The clean boundary has 0.946 fΩ m² in r²SCAN. In r²SCAN and PBEsol and LAK this cell or the clean one lacks the second, refined self-consistent run, so their difference is less sure.", "r²SCAN": 0.014, "PBEsol": 0.011, "LAK": 0.022}, {"member": "Sc at the Σ5 (210)[001] symmetric tilt boundary of Rh (fcc), 3.1 per nm²", "note": "The clean boundary has 0.309 fΩ m² in r²SCAN. In r²SCAN and PBEsol and LAK this cell or the clean one lacks the second, refined self-consistent run, so their difference is less sure. In the transmission's longer slab r²SCAN leaves a force of 0.11 eV/Å on a relaxed atom.", "r²SCAN": 0.168, "PBEsol": 0.158, "LAK": 0.174}, {"member": "Sc at the Σ5 (310)[001] symmetric tilt boundary of Mo (bcc), 3.19 per nm²", "note": "The clean boundary has 0.668 fΩ m² in r²SCAN. In r²SCAN and PBEsol and LAK this cell or the clean one lacks the second, refined self-consistent run, so their difference is less sure.", "r²SCAN": 0.329, "PBEsol": 0.314, "LAK": 0.352}, {"member": "Sc at the Σ7 (21-30)[0001] symmetric tilt boundary of Ru (hcp), 3.28 per nm²", "note": "The clean boundary has 0.576 fΩ m² in r²SCAN. In r²SCAN and PBEsol and LAK this cell or the clean one lacks the second, refined self-consistent run, so their difference is less sure.", "r²SCAN": 0.245, "PBEsol": 0.233, "LAK": 0.266}, {"member": "Sc at the Σ7 (321)[-111] symmetric tilt boundary of Mo (bcc), 2.69 per nm²", "note": "The clean boundary has 0.767 fΩ m² in r²SCAN. From its start at the searched site the grains slid by 0.4 Å, and neighbours' distances changed by up to 0.2 Å. So the boundary has changed its form, and the added resistance includes that. In r²SCAN and PBEsol and LAK this cell or the clean one lacks the second, refined self-consistent run, so their difference is less sure. In the transmission's longer slab r²SCAN leaves a force of 0.12 eV/Å on a relaxed atom.", "r²SCAN": 0.162, "PBEsol": 0.15, "LAK": 0.176}, {"member": "Sc at the Σ9 (114)[1-10] symmetric tilt boundary of Mo (bcc), 2.37 per nm²", "note": "The clean boundary has 0.891 fΩ m² in r²SCAN. In r²SCAN and PBEsol and LAK this cell or the clean one lacks the second, refined self-consistent run, so their difference is less sure.", "r²SCAN": 0.005, "PBEsol": 0.007, "LAK": -0.005}, {"member": "Sc at the Σ9 (221)[1-10] symmetric tilt boundary of Mo (bcc), 3.36 per nm²", "note": "The clean boundary has 0.894 fΩ m² in r²SCAN. In r²SCAN and PBEsol and LAK this cell or the clean one lacks the second, refined self-consistent run, so their difference is less sure. In the transmission's longer slab r²SCAN leaves a force of 0.11 eV/Å on a relaxed atom.", "r²SCAN": 0.147, "PBEsol": 0.136, "LAK": 0.176}, {"member": "Sc in place of Al at the Σ11 (113)[1-10] symmetric tilt boundary of Al3Sc (L12), 1.81 per nm²", "note": "The clean boundary has 1.74 fΩ m² in r²SCAN. In r²SCAN and PBEsol and LAK this cell or the clean one lacks the second, refined self-consistent run, so their difference is less sure.", "r²SCAN": -0.1, "PBEsol": -0.09, "LAK": -0.11}, {"member": "Sc in place of Al at the Σ3 (112)[1-10] symmetric tilt boundary of Al3Sc (L12), 1.22 per nm²", "note": "The clean boundary has 1.78 fΩ m² in r²SCAN. In r²SCAN and PBEsol and LAK this cell or the clean one lacks the second, refined self-consistent run, so their difference is less sure. In the transmission's longer slab r²SCAN leaves a force of 0.10 eV/Å on a relaxed atom.", "r²SCAN": 0.04, "PBEsol": 0.05, "LAK": 0.04}, {"member": "Sc in place of Al at the Σ5 (210)[001] symmetric tilt boundary of Al3Sc (L12), 2.68 per nm²", "note": "The clean boundary has 1.54 fΩ m² in r²SCAN. In r²SCAN and PBEsol and LAK this cell or the clean one lacks the second, refined self-consistent run, so their difference is less sure.", "r²SCAN": 0.53, "PBEsol": 0.52, "LAK": 0.55}, {"member": "Sc in place of Al at the Σ5 (310)[001] symmetric tilt boundary of Al3Sc (L12), 1.89 per nm²", "note": "The clean boundary has 1.79 fΩ m² in r²SCAN. In r²SCAN and PBEsol and LAK this cell or the clean one lacks the second, refined self-consistent run, so their difference is less sure.", "r²SCAN": 0.19, "PBEsol": 0.17, "LAK": 0.17}], "agreement": {"margin": 0.004, "all methods": {"on_each_member's_sign": {"agree": 31, "disagree": 2}, "on_each_pair's_order": {"agree": 478, "disagree": 22, "too_close_to_tell": 28}}, "PBEsol against r²SCAN": {"on_each_member's_sign": {"agree": 32, "disagree": 1}, "on_each_pair's_order": {"agree": 502, "disagree": 5, "too_close_to_tell": 21}, "mean_difference": -0.00494, "mean_absolute_difference_as_percent_of_the_mean_size": 4.9, "mean_absolute_difference_in_changes_between_members_as_percent_of_their_mean_size": 7.4}, "LAK against r²SCAN": {"on_each_member's_sign": {"agree": 32, "disagree": 1}, "on_each_pair's_order": {"agree": 488, "disagree": 9, "too_close_to_tell": 31}, "mean_difference": 0.00727, "mean_absolute_difference_as_percent_of_the_mean_size": 6.7, "mean_absolute_difference_in_changes_between_members_as_percent_of_their_mean_size": 10.0}, "PBEsol+SOC against r²SCAN": {"on_each_member's_sign": {"agree": 2, "disagree": 0}, "on_each_pair's_order": {"agree": 1, "disagree": 0}, "mean_difference": -0.0025, "mean_absolute_difference_as_percent_of_the_mean_size": 1.2, "mean_absolute_difference_in_changes_between_members_as_percent_of_their_mean_size": 3.7}}}, {"quantity": "the added resistance, in % of the clean boundary's", "methods_and_checks": [{"for": ["Sc at the Σ11 (113)[1-10] symmetric tilt boundary of Cu (fcc), 3.14 per nm²", "Sc at the Σ17 (410)[001] symmetric tilt boundary of Cu (fcc), 3.79 per nm²", "Sc at the Σ3 (111)[1-10] symmetric tilt boundary of Cu (fcc), 3.01 per nm²", "Sc at the Σ5 (001) twist boundary of Cu (fcc), 3.13 per nm²", "Sc at the Σ5 (210)[001] symmetric tilt boundary of Cu (fcc), 7.0 per nm²", "Sc at the Σ5 (310)[001] symmetric tilt boundary of Cu (fcc), 2.47 per nm²", "Sc at the Σ9 (221)[1-10] symmetric tilt boundary of Cu (fcc), 2.61 per nm²", "Sc at the (10-11)[1-210] symmetric tilt boundary of Ru (hcp), 2.53 per nm²", "Sc at the (10-12)[1-210] symmetric tilt boundary of Ru (hcp), 2.92 per nm²", "Sc at the (11-21)[1-100] symmetric tilt boundary of Ru (hcp), 2.39 per nm²", "Sc at the Σ11 (113)[1-10] symmetric tilt boundary of Rh (fcc), 2.78 per nm²", "Sc at the Σ11 (332)[1-10] symmetric tilt boundary of Mo (bcc), 4.3 per nm²", "Sc at the Σ13 (431)[-111] symmetric tilt boundary of Mo (bcc), 3.95 per nm²", "Sc at the Σ13 (510)[001] symmetric tilt boundary of Mo (bcc), 3.95 per nm²", "Sc at the Σ17 (530)[001] symmetric tilt boundary of Mo (bcc), 3.46 per nm²", "Sc at the Σ19 (116)[1-10] symmetric tilt boundary of Mo (bcc), 1.63 per nm²", "Sc at the Σ3 (110) twist boundary of Mo (bcc), 2.37 per nm²", "Sc at the Σ3 (111)[1-10] symmetric tilt boundary of Mo (bcc), 2.91 per nm²", "Sc at the Σ3 (112)[1-10] symmetric tilt boundary of Mo (bcc), 2.74 per nm²", "Sc at the Σ5 (001) twist boundary of Mo (bcc), 2.01 per nm²", "Sc at the Σ5 (210)[001] symmetric tilt boundary of Mo (bcc), 1.13 per nm²", "Sc at the Σ5 (210)[001] symmetric tilt boundary of Rh (fcc), 3.1 per nm²", "Sc at the Σ5 (310)[001] symmetric tilt boundary of Mo (bcc), 3.19 per nm²", "Sc at the Σ7 (21-30)[0001] symmetric tilt boundary of Ru (hcp), 3.28 per nm²", "Sc at the Σ7 (321)[-111] symmetric tilt boundary of Mo (bcc), 2.69 per nm²", "Sc at the Σ9 (114)[1-10] symmetric tilt boundary of Mo (bcc), 2.37 per nm²", "Sc at the Σ9 (221)[1-10] symmetric tilt boundary of Mo (bcc), 3.36 per nm²", "Sc in place of Al at the Σ11 (113)[1-10] symmetric tilt boundary of Al3Sc (L12), 1.81 per nm²", "Sc in place of Al at the Σ3 (112)[1-10] symmetric tilt boundary of Al3Sc (L12), 1.22 per nm²", "Sc in place of Al at the Σ5 (210)[001] symmetric tilt boundary of Al3Sc (L12), 2.68 per nm²", "Sc in place of Al at the Σ5 (310)[001] symmetric tilt boundary of Al3Sc (L12), 1.89 per nm²"], "about": "Landauer transmission from plane-wave DFT, in r²SCAN, PBEsol and LAK (the meta-GGA of Lebeda, Aschebrock and Kümmel), across one flat, ordered boundary that r²SCAN relaxed from potentials' proposals. The resistance leaves out the perfect crystals' ballistic one. We found no usable measurement of what a known amount of an impurity adds to a boundary's resistance. On elemental metals' clean boundaries this method missed its lab check, as in earlier studies, since real polycrystals resisted up to several times as much. The guests are an ordered array, relaxed from the lowest site that a dilute search found."}, {"for": ["Sc at the Σ11 (113)[1-10] symmetric tilt boundary of Ir (fcc), 2.72 per nm²", "Sc at the Σ5 (210)[001] symmetric tilt boundary of Ir (fcc), 3.03 per nm²"], "about": "Landauer transmission from plane-wave DFT, in r²SCAN, PBEsol, LAK (the meta-GGA of Lebeda, Aschebrock and Kümmel) and PBEsol+SOC (with spin–orbit coupling), across one flat, ordered boundary that r²SCAN relaxed from potentials' proposals. The resistance leaves out the perfect crystals' ballistic one. We found no usable measurement of what a known amount of an impurity adds to a boundary's resistance. On elemental metals' clean boundaries this method missed its lab check, as in earlier studies, since real polycrystals resisted up to several times as much. The guests are an ordered array, relaxed from the lowest site that a dilute search found."}], "members": [{"member": "Sc at the Σ11 (113)[1-10] symmetric tilt boundary of Cu (fcc), 3.14 per nm²", "note": "The clean boundary has 0.065 fΩ m² in r²SCAN. In r²SCAN and PBEsol and LAK this cell or the clean one lacks the second, refined self-consistent run, so their difference is less sure.", "r²SCAN": 496.0, "PBEsol": 494.0, "LAK": 494.0}, {"member": "Sc at the Σ17 (410)[001] symmetric tilt boundary of Cu (fcc), 3.79 per nm²", "note": "The clean boundary has 0.129 fΩ m² in r²SCAN. In r²SCAN and PBEsol and LAK this cell or the clean one lacks the second, refined self-consistent run, so their difference is less sure.", "r²SCAN": 93.0, "PBEsol": 99.0, "LAK": 88.0}, {"member": "Sc at the Σ3 (111)[1-10] symmetric tilt boundary of Cu (fcc), 3.01 per nm²", "note": "The clean boundary has 0.0251 fΩ m² in r²SCAN. In r²SCAN the guest hardly binds to this boundary, if at all, so it wouldn't gather there. Its site lies 2.0 Å from the plane. In r²SCAN and PBEsol and LAK this cell or the clean one lacks the second, refined self-consistent run, so their difference is less sure.", "r²SCAN": 1012.0, "PBEsol": 952.0, "LAK": 1010.0}, {"member": "Sc at the Σ5 (001) twist boundary of Cu (fcc), 3.13 per nm²", "note": "The clean boundary has 0.158 fΩ m² in r²SCAN. In r²SCAN and PBEsol and LAK this cell or the clean one lacks the second, refined self-consistent run, so their difference is less sure.", "r²SCAN": 143.0, "PBEsol": 142.0, "LAK": 149.0}, {"member": "Sc at the Σ5 (210)[001] symmetric tilt boundary of Cu (fcc), 7.0 per nm²", "note": "The clean boundary has 0.141 fΩ m² in r²SCAN. From its start at the searched site the grains slid by 0.8 Å, and neighbours' distances changed by up to 0.4 Å. So the boundary has changed its form, and the added resistance includes that. In r²SCAN and PBEsol and LAK this cell or the clean one lacks the second, refined self-consistent run, so their difference is less sure.", "r²SCAN": 261.0, "PBEsol": 259.0, "LAK": 269.0}, {"member": "Sc at the Σ5 (310)[001] symmetric tilt boundary of Cu (fcc), 2.47 per nm²", "note": "The clean boundary has 0.153 fΩ m² in r²SCAN. In r²SCAN and PBEsol and LAK this cell or the clean one lacks the second, refined self-consistent run, so their difference is less sure.", "r²SCAN": 98.0, "PBEsol": 103.0, "LAK": 94.0}, {"member": "Sc at the Σ9 (221)[1-10] symmetric tilt boundary of Cu (fcc), 2.61 per nm²", "note": "The clean boundary has 0.25 fΩ m² in r²SCAN. From its start at the searched site the grains slid by 0.3 Å, and neighbours' distances changed by up to 0.7 Å. So the boundary has changed its form, and the added resistance includes that. In r²SCAN and PBEsol and LAK this cell or the clean one lacks the second, refined self-consistent run, so their difference is less sure.", "r²SCAN": 48.0, "PBEsol": 50.0, "LAK": 48.0}, {"member": "Sc at the (10-11)[1-210] symmetric tilt boundary of Ru (hcp), 2.53 per nm²", "note": "The clean boundary has 0.284 fΩ m² in r²SCAN. In r²SCAN and PBEsol and LAK this cell or the clean one lacks the second, refined self-consistent run, so their difference is less sure.", "r²SCAN": 74.0, "PBEsol": 75.0, "LAK": 74.0}, {"member": "Sc at the (10-12)[1-210] symmetric tilt boundary of Ru (hcp), 2.92 per nm²", "note": "The clean boundary has 0.544 fΩ m² in r²SCAN. In r²SCAN and PBEsol and LAK this cell or the clean one lacks the second, refined self-consistent run, so their difference is less sure. In the transmission's longer slab r²SCAN leaves a force of 0.12 eV/Å on a relaxed atom.", "r²SCAN": 8.0, "PBEsol": 9.0, "LAK": 7.0}, {"member": "Sc at the (11-21)[1-100] symmetric tilt boundary of Ru (hcp), 2.39 per nm²", "note": "The clean boundary has 0.396 fΩ m² in r²SCAN. In r²SCAN and PBEsol and LAK this cell or the clean one lacks the second, refined self-consistent run, so their difference is less sure.", "r²SCAN": 45.0, "PBEsol": 45.0, "LAK": 45.0}, {"member": "Sc at the Σ11 (113)[1-10] symmetric tilt boundary of Ir (fcc), 2.72 per nm²", "note": "The clean boundary has 0.284 fΩ m² in r²SCAN. In r²SCAN and PBEsol and LAK and PBEsol+SOC this cell or the clean one lacks the second, refined self-consistent run, so their difference is less sure.", "r²SCAN": 90.0, "PBEsol": 90.0, "LAK": 90.0, "PBEsol+SOC": 77.0}, {"member": "Sc at the Σ11 (113)[1-10] symmetric tilt boundary of Rh (fcc), 2.78 per nm²", "note": "The clean boundary has 0.194 fΩ m² in r²SCAN. In r²SCAN and PBEsol and LAK this cell or the clean one lacks the second, refined self-consistent run, so their difference is less sure.", "r²SCAN": 89.0, "PBEsol": 86.0, "LAK": 90.0}, {"member": "Sc at the Σ11 (332)[1-10] symmetric tilt boundary of Mo (bcc), 4.3 per nm²", "note": "The clean boundary has 0.914 fΩ m² in r²SCAN. In r²SCAN and PBEsol and LAK this cell or the clean one lacks the second, refined self-consistent run, so their difference is less sure. In the transmission's longer slab r²SCAN leaves a force of 0.14 eV/Å on a relaxed atom.", "r²SCAN": 0.0, "PBEsol": -1.0, "LAK": 2.0}, {"member": "Sc at the Σ13 (431)[-111] symmetric tilt boundary of Mo (bcc), 3.95 per nm²", "note": "The clean boundary has 0.811 fΩ m² in r²SCAN. In r²SCAN and PBEsol and LAK this cell or the clean one lacks the second, refined self-consistent run, so their difference is less sure. In the transmission's longer slab r²SCAN leaves a force of 0.12 eV/Å on a relaxed atom.", "r²SCAN": 12.0, "PBEsol": 11.0, "LAK": 14.0}, {"member": "Sc at the Σ13 (510)[001] symmetric tilt boundary of Mo (bcc), 3.95 per nm²", "note": "The clean boundary has 0.588 fΩ m² in r²SCAN. In r²SCAN and PBEsol and LAK this cell or the clean one lacks the second, refined self-consistent run, so their difference is less sure.", "r²SCAN": 55.0, "PBEsol": 56.0, "LAK": 56.0}, {"member": "Sc at the Σ17 (530)[001] symmetric tilt boundary of Mo (bcc), 3.46 per nm²", "note": "The clean boundary has 0.861 fΩ m² in r²SCAN. In r²SCAN and PBEsol and LAK this cell or the clean one lacks the second, refined self-consistent run, so their difference is less sure.", "r²SCAN": 7.0, "PBEsol": 8.0, "LAK": 5.0}, {"member": "Sc at the Σ19 (116)[1-10] symmetric tilt boundary of Mo (bcc), 1.63 per nm²", "note": "The clean boundary has 0.851 fΩ m² in r²SCAN. In r²SCAN and PBEsol and LAK this cell or the clean one lacks the second, refined self-consistent run, so their difference is less sure.", "r²SCAN": 6.0, "PBEsol": 5.0, "LAK": 6.0}, {"member": "Sc at the Σ3 (110) twist boundary of Mo (bcc), 2.37 per nm²", "note": "The clean boundary has 0.76 fΩ m² in r²SCAN. In r²SCAN the guest hardly binds to this boundary, if at all, so it wouldn't gather there. Its site lies 1.1 Å from the plane. From its start at the searched site the grains slid by 0.4 Å, and neighbours' distances changed by up to 0.3 Å. So the boundary has changed its form, and the added resistance includes that. In r²SCAN and PBEsol and LAK this cell or the clean one lacks the second, refined self-consistent run, so their difference is less sure.", "r²SCAN": 28.0, "PBEsol": 26.0, "LAK": 29.0}, {"member": "Sc at the Σ3 (111)[1-10] symmetric tilt boundary of Mo (bcc), 2.91 per nm²", "note": "The clean boundary has 0.787 fΩ m² in r²SCAN. In r²SCAN and PBEsol and LAK this cell or the clean one lacks the second, refined self-consistent run, so their difference is less sure.", "r²SCAN": 9.0, "PBEsol": 9.0, "LAK": 11.0}, {"member": "Sc at the Σ3 (112)[1-10] symmetric tilt boundary of Mo (bcc), 2.74 per nm²", "note": "The clean boundary has 0.66 fΩ m² in r²SCAN. In r²SCAN the guest hardly binds to this boundary, if at all, so it wouldn't gather there. Its site lies 0.0 Å from the plane. In r²SCAN and PBEsol and LAK this cell or the clean one lacks the second, refined self-consistent run, so their difference is less sure. In the transmission's longer slab r²SCAN leaves a force of 0.13 eV/Å on a relaxed atom.", "r²SCAN": 27.0, "PBEsol": 25.0, "LAK": 28.0}, {"member": "Sc at the Σ5 (001) twist boundary of Mo (bcc), 2.01 per nm²", "note": "The clean boundary has 1.12 fΩ m² in r²SCAN. In r²SCAN and PBEsol and LAK this cell or the clean one lacks the second, refined self-consistent run, so their difference is less sure. In the transmission's longer slab r²SCAN leaves a force of 0.12 eV/Å on a relaxed atom.", "r²SCAN": 13.0, "PBEsol": 12.0, "LAK": 12.0}, {"member": "Sc at the Σ5 (210)[001] symmetric tilt boundary of Ir (fcc), 3.03 per nm²", "note": "The clean boundary has 0.456 fΩ m² in r²SCAN. In r²SCAN and PBEsol and LAK and PBEsol+SOC this cell or the clean one lacks the second, refined self-consistent run, so their difference is less sure.", "r²SCAN": 38.0, "PBEsol": 37.0, "LAK": 37.0, "PBEsol+SOC": 35.0}, {"member": "Sc at the Σ5 (210)[001] symmetric tilt boundary of Mo (bcc), 1.13 per nm²", "note": "The clean boundary has 0.946 fΩ m² in r²SCAN. In r²SCAN and PBEsol and LAK this cell or the clean one lacks the second, refined self-consistent run, so their difference is less sure.", "r²SCAN": 2.0, "PBEsol": 1.0, "LAK": 2.0}, {"member": "Sc at the Σ5 (210)[001] symmetric tilt boundary of Rh (fcc), 3.1 per nm²", "note": "The clean boundary has 0.309 fΩ m² in r²SCAN. In r²SCAN and PBEsol and LAK this cell or the clean one lacks the second, refined self-consistent run, so their difference is less sure. In the transmission's longer slab r²SCAN leaves a force of 0.11 eV/Å on a relaxed atom.", "r²SCAN": 54.0, "PBEsol": 50.0, "LAK": 58.0}, {"member": "Sc at the Σ5 (310)[001] symmetric tilt boundary of Mo (bcc), 3.19 per nm²", "note": "The clean boundary has 0.668 fΩ m² in r²SCAN. In r²SCAN and PBEsol and LAK this cell or the clean one lacks the second, refined self-consistent run, so their difference is less sure.", "r²SCAN": 49.0, "PBEsol": 49.0, "LAK": 50.0}, {"member": "Sc at the Σ7 (21-30)[0001] symmetric tilt boundary of Ru (hcp), 3.28 per nm²", "note": "The clean boundary has 0.576 fΩ m² in r²SCAN. In r²SCAN and PBEsol and LAK this cell or the clean one lacks the second, refined self-consistent run, so their difference is less sure.", "r²SCAN": 43.0, "PBEsol": 40.0, "LAK": 46.0}, {"member": "Sc at the Σ7 (321)[-111] symmetric tilt boundary of Mo (bcc), 2.69 per nm²", "note": "The clean boundary has 0.767 fΩ m² in r²SCAN. From its start at the searched site the grains slid by 0.4 Å, and neighbours' distances changed by up to 0.2 Å. So the boundary has changed its form, and the added resistance includes that. In r²SCAN and PBEsol and LAK this cell or the clean one lacks the second, refined self-consistent run, so their difference is less sure. In the transmission's longer slab r²SCAN leaves a force of 0.12 eV/Å on a relaxed atom.", "r²SCAN": 21.0, "PBEsol": 20.0, "LAK": 22.0}, {"member": "Sc at the Σ9 (114)[1-10] symmetric tilt boundary of Mo (bcc), 2.37 per nm²", "note": "The clean boundary has 0.891 fΩ m² in r²SCAN. In r²SCAN and PBEsol and LAK this cell or the clean one lacks the second, refined self-consistent run, so their difference is less sure.", "r²SCAN": 1.0, "PBEsol": 1.0, "LAK": 0.0}, {"member": "Sc at the Σ9 (221)[1-10] symmetric tilt boundary of Mo (bcc), 3.36 per nm²", "note": "The clean boundary has 0.894 fΩ m² in r²SCAN. In r²SCAN and PBEsol and LAK this cell or the clean one lacks the second, refined self-consistent run, so their difference is less sure. In the transmission's longer slab r²SCAN leaves a force of 0.11 eV/Å on a relaxed atom.", "r²SCAN": 16.0, "PBEsol": 16.0, "LAK": 19.0}, {"member": "Sc in place of Al at the Σ11 (113)[1-10] symmetric tilt boundary of Al3Sc (L12), 1.81 per nm²", "note": "The clean boundary has 1.74 fΩ m² in r²SCAN. In r²SCAN and PBEsol and LAK this cell or the clean one lacks the second, refined self-consistent run, so their difference is less sure.", "r²SCAN": -6.0, "PBEsol": -5.0, "LAK": -6.0}, {"member": "Sc in place of Al at the Σ3 (112)[1-10] symmetric tilt boundary of Al3Sc (L12), 1.22 per nm²", "note": "The clean boundary has 1.78 fΩ m² in r²SCAN. In r²SCAN and PBEsol and LAK this cell or the clean one lacks the second, refined self-consistent run, so their difference is less sure. In the transmission's longer slab r²SCAN leaves a force of 0.10 eV/Å on a relaxed atom.", "r²SCAN": 2.0, "PBEsol": 3.0, "LAK": 2.0}, {"member": "Sc in place of Al at the Σ5 (210)[001] symmetric tilt boundary of Al3Sc (L12), 2.68 per nm²", "note": "The clean boundary has 1.54 fΩ m² in r²SCAN. In r²SCAN and PBEsol and LAK this cell or the clean one lacks the second, refined self-consistent run, so their difference is less sure.", "r²SCAN": 34.0, "PBEsol": 35.0, "LAK": 35.0}, {"member": "Sc in place of Al at the Σ5 (310)[001] symmetric tilt boundary of Al3Sc (L12), 1.89 per nm²", "note": "The clean boundary has 1.79 fΩ m² in r²SCAN. In r²SCAN and PBEsol and LAK this cell or the clean one lacks the second, refined self-consistent run, so their difference is less sure.", "r²SCAN": 11.0, "PBEsol": 10.0, "LAK": 9.0}], "agreement": {"margin": 3.0, "all methods": {"on_each_member's_sign": {"agree": 29, "disagree": 0, "too_close_to_tell": 4}, "on_each_pair's_order": {"agree": 485, "disagree": 0, "too_close_to_tell": 43}}, "PBEsol against r²SCAN": {"on_each_member's_sign": {"agree": 29, "disagree": 0, "too_close_to_tell": 4}, "on_each_pair's_order": {"agree": 492, "disagree": 0, "too_close_to_tell": 36}, "mean_difference": -2.03, "mean_absolute_difference_as_percent_of_the_mean_size": 3.7, "mean_absolute_difference_in_changes_between_members_as_percent_of_their_mean_size": 4.3}, "LAK against r²SCAN": {"on_each_member's_sign": {"agree": 29, "disagree": 0, "too_close_to_tell": 4}, "on_each_pair's_order": {"agree": 493, "disagree": 0, "too_close_to_tell": 35}, "mean_difference": 0.485, "mean_absolute_difference_as_percent_of_the_mean_size": 2.0, "mean_absolute_difference_in_changes_between_members_as_percent_of_their_mean_size": 2.1}, "PBEsol+SOC against r²SCAN": {"on_each_member's_sign": {"agree": 2, "disagree": 0}, "on_each_pair's_order": {"agree": 1, "disagree": 0}, "mean_difference": -8.0, "mean_absolute_difference_as_percent_of_the_mean_size": 12.5, "mean_absolute_difference_in_changes_between_members_as_percent_of_their_mean_size": 19.2}}}]}